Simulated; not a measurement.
{"formula": "La4N2Se3", "space_group": "C2/c", "property": "surface energy and band edges", "of": {"face": "(1 1 0)", "termination": "Se, with La at 0.34 Å beneath it as cut"}, "method": {"name": "r²SCAN+rVV10 on a slab, with HSE06 for the band edges that are marked so", "program": "dft", "known_error": "In our tests on ten faces, ionisation energies were on average 0.4 eV off in HSE06 and 0.8 in r²SCAN, and up to 1.1 and 1.7 too low (MgO), and seven faces' affinities 0.3 and 0.4 eV off on average, and up to 0.9 and 1.2; the surface energy is untested."}, "notes": ["The band edges are the crystal's own, and leave out the face's states in the gap.", "The cut breaks 10.8 La–Se (3.06 to 3.23 Å) and 3.6 La–N (2.35 Å) bonds per nm², for the two new faces together.", "The slab is bare and stoichiometric. A learned potential (PET-OMat) chose its cut and starting positions, from which r²SCAN+rVV10 relaxed it, with its middle held. A reconstruction may have been missed.", "The remaining notes are on the crystal's structure and ground state.", "The gap in r²SCAN+rVV10 is typically 20 to 30% too narrow, by our tests."], "structure": {"cell": {"a": 13.347, "b": 10.342, "c": 6.57, "beta": 89.96}, "sites": [["La", "8f", 0.1255, 0.1816, 0.0295], ["La", "8f", 0.1647, 0.422, 0.5741], ["N", "8f", 0.2058, 0.3745, 0.9164], ["Se", "4e", 0, 0.4031, 0.25], ["Se", "8f", 0.1162, 0.1308, 0.5356]], "relaxed_in": "r²SCAN+rVV10", "starting_structure": "a calculated one from the Materials Project", "slab": {"atoms": 54, "thickness_A": 24.5, "surface_cell": {"a": 6.57, "b": 8.44, "gamma": 90.0}}}, "values": {"surface_energy_J_per_m2": 0.97, "ionisation_energy_eV": 5.06, "electron_affinity_eV": 3.18, "ionisation_energy_hse06_eV": 5.35, "electron_affinity_hse06_eV": 2.97, "gap_at_face_eV": 1.76, "filled_surface_states_above_valence_top_eV": 0.12, "tensile_surface_stress_averaged_over_directions_N_per_m": 0.5, "outer_atoms_move_out_from_slab_middle_A": {"Se": -0.02}}, "ground_state": {"method": "r²SCAN+rVV10", "program": "dft", "energy_above_hull_meV_per_atom": 0, "magnetic_order": "none"}, "notes_on_the_results": {"notes": ["Another cut of this face gives 0.96 J/m²."]}, "run_times": {"this_property": ["The learned potential PET-OMat, first guess at the structure, which DFT may not use (18 atoms): 8 s on 4 vCPUs (Intel Xeon).", "The learned potential PET-OMat, screening and relaxations of candidate slabs, 3 runs (at most 128 atoms): from 52 s (1 face) to 8.4 min (15 faces) on 16 vCPUs (AMD EPYC), summing to 10 min.", "r²SCAN+rVV10 relaxation in a fixed cell, 8 runs (cell with vacuum): from 27 s (36 atoms, 6 k-points, 5 steps) to 4.0 min (108 atoms, 4 k-points, 6 steps) on 16 vCPUs (AMD EPYC), summing to 9.2 min.", "r²SCAN+rVV10 single point, 13 runs: from 16 s (36 atoms, 4 k-points, cell with vacuum) to 1.8 min (108 atoms, 4 k-points, cell with vacuum) on 16 vCPUs (AMD EPYC), summing to 8.6 min.", "r²SCAN+rVV10 single point, 2 runs (18 atoms): 30 s (36 k-points) and 32 s (32 k-points) on 4 vCPUs (AMD EPYC).", "r²SCAN+rVV10 single point with band energies, 4 runs (cell with vacuum): from 89 s (54 atoms, 12 k-points, bands at 20 k-points) to 4.2 min (108 atoms, 4 k-points, bands at 12 k-points) on 16 vCPUs (AMD EPYC), summing to 8.9 min.", "r²SCAN+rVV10 single point with band energies, 2 runs (18 atoms, bands at 1 k-point): 24 s (16 k-points) and 30 s (36 k-points) on 4 vCPUs (AMD EPYC).", "HSE06 single point with band energies (18 atoms, 36 k-points, bands at 5 k-points): 32 s on 32 vCPUs (AMD EPYC).", "HSE06 single point (72 atoms, 2 k-points, cell with vacuum): 94 min on 32 vCPUs (Intel Xeon).", "HSE06 single point, 3 runs (36 atoms, 4 k-points, cell with vacuum): 21 to 55 min each on 16 vCPUs (AMD EPYC), summing to 1.9 h.", "Together these used 91 vCPU-hours.", "These runs were for 4 cuts of its faces together."]}}